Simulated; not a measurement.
{"formula": "Sc2ZrRh3Ge3", "space_group": "Amm2", "property": "electric field gradients and quadrupole couplings", "method": {"name": "r²SCAN", "program": "dft", "known_error": "In our tests on 74 crystals, 83 quadrupole couplings of various elements lay typically 10% from the measured ones, and within 25% four times in five, though small ones can be far off."}, "notes": ["The gradients are for atoms at rest. Vzz is the tensor's principal value of largest size. A coupling is the size of eQVzz/h, for the isotope's tabulated quadrupole moment Q (Stone, IAEA, INDC(NDS)-0833, 2021). A site's number counts its element's sites in the structure's order."], "structure": {"cell": {"a": 3.879, "b": 11.503, "c": 6.65}, "sites": [["Sc", "4d", 0, 0.2116, 0], ["Zr", "2a", 0, 0, 0.3674], ["Rh", "2b", 0.5, 0, 0.0341], ["Rh", "4e", 0.5, 0.1209, 0.6649], ["Ge", "2a", 0, 0, 0.7925], ["Ge", "4e", 0.5, 0.1683, 0.2879]], "relaxed_in": "r²SCAN", "starting_structure": "a calculated one from the Open Quantum Materials Database"}, "values": {"sites": {"Sc": {"Vzz_1e21_V_per_m2": -0.58, "asymmetry": 0.1, "Vzz_axis": "along b", "isotope": "45Sc", "quadrupole_coupling_size_MHz": 3.1, "highest_NQR_line_MHz": 0.664}, "Zr": {"Vzz_1e21_V_per_m2": 1.03, "asymmetry": 0.12, "isotope": "91Zr", "quadrupole_coupling_size_MHz": 4.37, "highest_NQR_line_MHz": 1.31}, "Rh1": {"Vzz_1e21_V_per_m2": 1.11, "asymmetry": 0.01}, "Rh2": {"Vzz_1e21_V_per_m2": -0.68, "asymmetry": 0.17}, "Ge1": {"Vzz_1e21_V_per_m2": -5.36, "asymmetry": 0.25, "isotope": "73Ge", "quadrupole_coupling_size_MHz": 25.4, "highest_NQR_line_MHz": 4.21}, "Ge2": {"Vzz_1e21_V_per_m2": -4.65, "asymmetry": 0.54, "isotope": "73Ge", "quadrupole_coupling_size_MHz": 22.0, "highest_NQR_line_MHz": 3.58}}}, "ground_state": {"method": "r²SCAN", "program": "dft", "energy_above_hull_meV_per_atom": 3, "magnetic_order": "none"}, "notes_on_the_results": {"notes": ["Among the atoms of Sc, Vzz lies along 2 different directions.", "At Zr, Rh1, Rh2, Ge1 and Ge2, a coarser mesh of k-points may change the gradient by up to a quarter, or by 0.04 × 10²¹ V/m² where it is small."]}, "run_times": {"this_property": ["r²SCAN single point with electric field gradients, 2 runs (9 atoms): 24 s (1,296 k-points) and 46 s (2,816 k-points) on 16 vCPUs (AMD EPYC)."]}}